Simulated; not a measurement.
{"material": "amorphous SiO₂/largely crystalline HfO₂ with an oxide layer of 75% Ba and 25% La", "family": "dipole layers between amorphous silica and largely crystalline hafnia", "design": {"dopant": "Ba", "codopant": "La", "share": 25}, "added_cations_1e14_per_cm2": {"Ba": 5.44, "La": 1.81}, "method": "Learned potentials made this structure. NEP89 quenched the two films, and PET-MAD relaxed them, and then, with every mass set to 25 u, melted the middle of the stack at 5000 K, held it at 3200 K for 4.5 ps, cooled it to 1400 K in 9 ps and then to 100 K, and relaxed it. r²SCAN at 500 eV (PAW, Γ point, dipole correction) then relaxed it for up to 12 steps, towards 0.12 eV/Å. Atoms tagged 0 stayed where the potentials put them, and those tagged 2 moved as one body. The undoped stacks' and crystalline oxides' values were calculated beforehand in the DFT code, with the same PAW files. A threshold shift is the vacuum step of a blank, which is the same stack with a layer of HfO₂, less this stack's.", "check_against_measurements": "This method missed its check: for six elements, differences between mean shifts were 0.32 V off, where 0.25 was allowed and predicting no change gives 0.44. That supports a large change's direction, and not its size. The other quantities are unchecked. No measured shift was compared for Ba.", "limits": "There is no silicon channel, gate metal or fixed charge, and the layer was put at the interface by hand. The potentials have no explicit long-range electrostatics. PET-MAD's energies favour large dipoles more than r²SCAN's do, so it probably exaggerates differences between layers. The slab's free faces can set its gap. The melt's height is fixed by an assumed volume for each oxide, which the added thickness mostly repeats.", "note": "This is one small glass. Its step scatters from glass to glass by 0.6 to 1.2 V, depending on the layer, so only the mean of many is a prediction. A state's shares are as the DFT code divides it among the atoms, and another division would give other shares.", "zero_of_the_shifts": "The blank only adds HfO₂ to HfO₂, which should shift nothing, yet its vacuum step lies 0.26 ± 0.05 V from that of the stack with no layer, for an unknown cause. So the zero of these shifts is unsure by about that much, and those from the blank were mostly more negative than the measured ones.", "threshold_shift_of_all_cells_V": {"mean": -1.266, "standard_error": 0.076, "cells": 128, "mean_from_the_stack_with_no_layer": -1.001}, "r2SCAN": {"vacuum_step_hafnia_less_silica_eV": -0.652, "slab_gap_eV": 2.903, "highest_filled_state_shares": {"Si": 0.0, "O": 0.9, "Hf": 0.0, "Ba": 0.09, "La": 0.0}, "lowest_empty_state_shares": {"Si": 0.39, "O": 0.52, "Hf": 0.0, "Ba": 0.09, "La": 0.0}, "threshold_shift_V": -0.975, "largest_force_left_eV_per_angstrom": 0.223, "dopants": {"Ba": {"effective_coordination_number": 4.82, "oxygen_bond_angstrom": 2.637, "share_of_its_oxygens_on_Si": 0.65, "share_of_its_oxygens_on_Hf": 0.39}, "La": {"effective_coordination_number": 4.96, "oxygen_bond_angstrom": 2.391, "share_of_its_oxygens_on_Si": 0.6, "share_of_its_oxygens_on_Hf": 0.4}}, "Si_O_Si_bridges": 41, "oxygens_on_one_Si": 14, "O_O_bonds": 0}, "structure_from_the_learned_potentials": {"cell_angstrom": [10.5, 10.5, 30.0], "elements": "Si Si O O Si O O Si O Si Si Si O O O O Si Si O O O O Si O O O O O Si O Si O O O O O Si O Si O Si O O O O O O O O O Si O Si Si Si Si O Si O O O O O Si Si O O O O O O Si O O O O O O Hf O O O O O Hf O O Hf O Hf O O Hf O O O Hf Hf O Hf Hf O O Hf O O O O Hf Hf O Hf Hf Hf O O O O Hf O O O O O O O Hf O Hf Hf O O Hf O O O O Hf Hf Hf O Hf O O Ba O Ba La Ba O O O Ba O O La O O Ba Ba O", "tags": "10011110111001011101001010100101101010011100011111101000111000010011101011221221211222222111112112122221121222212121111222111111212221212121112211111111111111111", "positions_angstrom": [[5.383, 4.515, 14.726], [10.06, 7.42, 6.558], [2.42, 7.739, 7.696], [3.67, 7.942, 10.011], [2.032, 1.6, 12.518], [0.787, 3.518, 9.727], [6.471, 4.868, 10.608], [6.4, 3.985, 7.104], [5.453, 9.628, 10.52], [2.598, 8.297, 13.375], [7.266, 2.553, 16.152], [7.18, 6.887, 6.252], [9.618, 8.591, 7.61], [4.034, 8.686, 12.588], [2.889, 2.609, 8.621], [0.633, 9.469, 10.034], [1.637, 4.212, 10.92], [7.916, 4.428, 9.822], [6.654, 5.325, 6.162], [0.562, 5.392, 11.409], [2.307, 5.9, 5.901], [6.117, 7.909, 5.521], [6.602, 5.77, 11.946], [0.992, 3.598, 7.095], [3.345, 4.269, 10.44], [8.722, 7.001, 5.692], [9.814, 7.702, 11.43], [6.251, 1.048, 8.668], [8.091, 9.01, 7.975], [5.952, 5.772, 15.594], [3.432, 8.661, 8.547], [2.042, 0.936, 10.967], [2.51, 8.942, 14.856], [0.709, 1.144, 8.542], [8.523, 3.256, 10.642], [4.889, 4.062, 7.674], [9.595, 6.135, 11.238], [2.571, 5.163, 8.375], [4.986, 8.916, 6.146], [1.45, 8.941, 12.432], [1.576, 0.174, 9.555], [7.312, 3.935, 17.063], [0.806, 8.001, 5.654], [0.138, 6.085, 7.319], [6.625, 2.439, 6.523], [2.469, 6.709, 13.533], [7.004, 0.936, 11.307], [8.23, 5.926, 12.306], [0.929, 1.355, 13.674], [8.899, 5.753, 9.836], [5.487, 6.617, 16.931], [2.778, 10.134, 8.539], [0.124, 9.123, 11.552], [1.266, 2.675, 8.43], [3.678, 4.028, 8.741], [6.469, 0.862, 7.044], [5.823, 4.978, 13.146], [4.737, 8.339, 11.179], [6.154, 3.088, 14.918], [7.447, 4.266, 8.304], [7.717, 10.283, 6.988], [4.834, 8.659, 7.752], [3.55, 8.438, 5.46], [6.686, 0.098, 10.003], [1.484, 5.181, 7.149], [7.299, 7.582, 7.738], [1.744, 3.232, 12.198], [7.838, 9.551, 9.478], [3.814, 4.325, 14.98], [5.354, 0.035, 6.119], [5.908, 7.221, 11.615], [2.321, 7.546, 6.082], [2.703, 7.903, 20.858], [8.597, 2.17, 15.338], [3.774, 4.389, 24.489], [6.219, 7.883, 24.537], [0.309, 9.795, 18.771], [6.538, 6.132, 22.725], [7.655, 0.884, 23.005], [7.958, 7.947, 20.892], [3.818, 6.128, 22.529], [5.213, 7.748, 20.343], [10.45, 4.653, 20.074], [9.072, 9.631, 22.528], [7.656, 4.383, 23.011], [9.026, 7.884, 24.486], [3.772, 0.884, 24.48], [2.407, 7.881, 23.007], [6.214, 0.879, 24.53], [1.577, 4.209, 18.874], [2.672, 4.359, 20.837], [7.942, 6.184, 18.93], [9.422, 9.719, 20.393], [7.99, 0.833, 20.869], [9.02, 0.886, 24.481], [9.047, 8.08, 14.942], [1.484, 8.038, 18.982], [10.32, 6.131, 24.114], [1.99, 0.979, 16.947], [2.407, 4.383, 23.011], [5.072, 9.629, 24.108], [6.537, 2.634, 22.723], [1.292, 9.632, 22.727], [6.772, 4.267, 19.059], [0.34, 2.539, 18.832], [6.218, 4.378, 24.54], [0.042, 0.899, 20.677], [9.066, 2.637, 22.529], [5.069, 6.13, 24.116], [2.404, 0.883, 23.009], [3.817, 2.639, 22.53], [9.182, 6.148, 20.495], [7.659, 7.881, 23.01], [4.172, 2.671, 20.432], [1.288, 6.131, 22.72], [5.234, 4.51, 20.553], [6.683, 7.694, 17.129], [0.77, 7.503, 17.212], [9.462, 2.634, 20.401], [9.024, 4.389, 24.486], [3.82, 9.629, 22.524], [1.287, 2.632, 22.719], [2.731, 0.855, 20.792], [8.08, 9.688, 18.883], [2.898, 2.674, 18.859], [3.446, 1.535, 13.272], [1.557, 0.915, 19.046], [5.257, 0.877, 20.644], [10.319, 9.631, 24.116], [3.95, 6.094, 20.367], [0.969, 7.879, 24.536], [0.963, 0.883, 24.538], [5.069, 2.632, 24.115], [2.495, 6.137, 18.893], [0.967, 4.379, 24.537], [7.972, 4.38, 20.871], [3.776, 7.882, 24.479], [4.136, 9.629, 20.4], [10.318, 2.632, 24.113], [6.83, 8.097, 19.128], [6.641, 1.258, 16.964], [6.728, 0.95, 19.116], [6.543, 9.63, 22.717], [9.066, 6.134, 22.528], [5.169, 2.587, 11.836], [9.602, 10.137, 12.209], [4.306, 10.028, 16.462], [2.31, 6.405, 15.788], [8.915, 6.146, 16.363], [10.434, 7.747, 20.257], [5.557, 2.648, 18.93], [2.87, 9.583, 18.807], [9.069, 2.088, 12.734], [4.141, 7.424, 16.648], [5.541, 9.718, 18.804], [2.124, 2.614, 15.478], [1.384, 4.39, 16.85], [5.331, 5.743, 18.307], [0.017, 9.859, 15.835], [7.71, 8.792, 13.203], [8.085, 2.566, 19.038]]}, "structure_after_r2SCAN": {"cell_angstrom": [10.5, 10.5, 30.0], "elements": "Si Si O O Si O O Si O Si Si Si O O O O Si Si O O O O Si O O O O O Si O Si O O O O O Si O Si O Si O O O O O O O O O Si O Si Si Si Si O Si O O O O O Si Si O O O O O O Si O O O O O O Hf O O O O O Hf O O Hf O Hf O O Hf O O O Hf Hf O Hf Hf O O Hf O O O O Hf Hf O Hf Hf Hf O O O O Hf O O O O O O O Hf O Hf Hf O O Hf O O O O Hf Hf Hf O Hf O O Ba O Ba La Ba O O O Ba O O La O O Ba Ba O", "tags": "10011110111001011101001010100101101010011100011111101000111000010011101011221221211222222111112112122221121222212121111222111111212221212121112211111111111111111", "positions_angstrom": [[5.92, 4.629, 14.484], [10.06, 7.42, 6.558], [2.42, 7.739, 7.696], [3.735, 7.952, 10.0], [2.317, 1.587, 12.413], [0.804, 3.489, 9.766], [6.503, 5.273, 10.363], [6.4, 3.985, 7.104], [5.441, 9.743, 10.32], [2.846, 8.375, 13.227], [8.169, 3.022, 15.699], [7.18, 6.887, 6.252], [9.618, 8.591, 7.61], [4.168, 8.973, 12.442], [2.889, 2.609, 8.621], [0.63, 9.579, 10.099], [1.715, 4.199, 10.928], [7.901, 4.563, 9.791], [6.654, 5.325, 6.162], [0.658, 5.373, 11.44], [2.307, 5.9, 5.901], [6.117, 7.909, 5.521], [6.71, 5.998, 11.784], [0.992, 3.598, 7.095], [3.385, 4.27, 10.419], [8.722, 7.001, 5.692], [9.979, 7.699, 11.301], [6.251, 1.048, 8.668], [8.091, 9.01, 7.975], [6.47, 6.009, 15.167], [3.432, 8.661, 8.547], [2.215, 0.979, 10.874], [2.939, 8.986, 14.719], [0.709, 1.144, 8.542], [8.171, 3.361, 10.753], [4.889, 4.062, 7.674], [9.721, 6.152, 11.182], [2.571, 5.163, 8.375], [4.986, 8.916, 6.146], [1.578, 8.932, 12.41], [1.615, 0.2, 9.549], [8.026, 4.369, 16.614], [0.806, 8.001, 5.654], [0.138, 6.085, 7.319], [6.625, 2.439, 6.523], [2.906, 6.78, 13.326], [7.161, 0.885, 11.284], [8.328, 6.033, 12.182], [1.281, 1.188, 13.563], [9.103, 5.672, 9.768], [6.363, 6.983, 16.483], [2.778, 10.134, 8.539], [0.202, 9.114, 11.611], [1.266, 2.675, 8.43], [3.678, 4.028, 8.741], [6.469, 0.862, 7.044], [5.948, 5.093, 12.883], [4.845, 8.477, 11.086], [6.941, 3.346, 14.521], [7.447, 4.266, 8.304], [7.717, 10.283, 6.988], [4.834, 8.659, 7.752], [3.55, 8.438, 5.46], [6.763, 0.107, 9.979], [1.484, 5.181, 7.149], [7.299, 7.582, 7.738], [1.81, 3.207, 12.199], [7.893, 9.544, 9.47], [4.428, 4.295, 14.922], [5.354, 0.035, 6.119], [6.074, 7.483, 11.606], [2.321, 7.546, 6.082], [3.755, 8.202, 20.341], [9.587, 3.047, 14.926], [4.833, 4.711, 23.969], [7.278, 8.205, 24.016], [1.287, 10.051, 18.34], [7.598, 6.453, 22.204], [8.715, 1.205, 22.484], [8.96, 8.278, 20.338], [4.877, 6.45, 22.008], [6.257, 8.105, 19.839], [11.445, 4.962, 19.652], [10.132, 9.953, 22.008], [8.715, 4.704, 22.49], [10.086, 8.205, 23.965], [4.832, 1.206, 23.96], [3.466, 8.202, 22.486], [7.273, 1.2, 24.009], [2.547, 4.518, 18.488], [3.702, 4.675, 20.332], [8.938, 6.482, 18.411], [10.397, 10.017, 19.884], [9.004, 1.167, 20.305], [10.08, 1.207, 23.961], [9.976, 7.865, 14.567], [2.468, 8.334, 18.583], [11.38, 6.453, 23.593], [2.693, 1.212, 16.508], [3.466, 4.704, 22.49], [6.131, 9.951, 23.588], [7.597, 2.955, 22.202], [2.352, 9.954, 22.206], [7.721, 4.609, 18.626], [1.297, 2.853, 18.361], [7.277, 4.7, 24.02], [1.032, 1.205, 20.188], [10.125, 2.958, 22.008], [6.129, 6.452, 23.596], [3.463, 1.205, 22.489], [4.876, 2.961, 22.01], [10.182, 6.482, 19.98], [8.718, 8.203, 22.49], [5.157, 2.949, 19.905], [2.347, 6.452, 22.199], [6.232, 4.804, 20.071], [7.668, 7.94, 16.518], [1.622, 7.66, 16.952], [10.421, 2.946, 19.887], [10.084, 4.711, 23.966], [4.879, 9.951, 22.004], [2.346, 2.954, 22.199], [3.761, 1.183, 20.306], [9.09, 9.98, 18.312], [3.844, 2.952, 18.359], [3.769, 1.7, 13.069], [2.497, 1.213, 18.615], [6.287, 1.174, 20.1], [11.379, 9.952, 23.595], [4.998, 6.43, 19.845], [2.028, 8.201, 24.016], [2.022, 1.205, 24.018], [6.128, 2.953, 23.595], [3.523, 6.418, 18.391], [2.027, 4.701, 24.016], [8.981, 4.705, 20.37], [4.836, 8.204, 23.958], [5.178, 9.948, 19.859], [11.377, 2.954, 23.593], [7.826, 8.401, 18.546], [7.774, 1.599, 16.411], [7.732, 1.268, 18.549], [7.602, 9.952, 22.196], [10.126, 6.455, 22.008], [5.536, 2.739, 11.605], [9.664, 10.043, 12.364], [4.892, 10.439, 15.913], [3.251, 6.603, 15.593], [10.079, 5.933, 15.947], [11.463, 8.06, 19.887], [6.531, 2.954, 18.406], [3.835, 9.926, 18.329], [9.432, 2.062, 12.479], [5.068, 7.897, 16.288], [6.538, 10.039, 18.211], [2.364, 2.876, 15.151], [2.041, 4.759, 16.533], [6.297, 6.192, 17.92], [0.631, 9.845, 15.584], [8.018, 8.578, 13.649], [9.06, 2.944, 18.488]]}, "run_times": ["melt and quench of 2 cells with the learned potential PET-MAD, 64 runs (161 atoms): 2,527 to 5,559 s each on 4 vCPUs (AMD EPYC, Intel Xeon).", "r²SCAN relaxation, 128 runs (161 atoms): 138 to 1,475 s each on 16 vCPUs (AMD EPYC, Intel Xeon).", "HSE06 single point, 4 runs (161 atoms): 414 to 770 s each on 16 vCPUs (AMD EPYC, Intel Xeon)."]}